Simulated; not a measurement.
{"formula": "RhSbS", "space_group": "P2_13", "property": "band gap under pressure", "method": {"name": "r²SCAN, from cells of slightly less and more volume with the shape and atoms relaxed, at 0 K", "program": "our DFT code", "known_error": "In our tests of r²SCAN on nine mostly stiff crystals without moments, the gap's dE/d ln V was on average 1.0 eV from the measured one and its dE/dP 7 meV per GPa, though a soft crystal's error per GPa can be many times that."}, "notes": ["The slopes leave out spin–orbit coupling, which can change them."], "caution": "Some of these results are doubtful; see the notes after them.", "values": {"gap_slope_with_pressure_meV_per_GPa": 8.1, "gap_slope_with_log_volume_eV": -1.06, "least_direct_gap_slope_with_log_volume_eV": -0.75, "hydrostatic_bulk_modulus_GPa": 131}, "structure": {"cell": {"a": 6.07}, "sites": [["Rh", "4a", 0.261, 0.261, 0.261], ["Sb", "4a", 0.6296, 0.6296, 0.6296], ["S", "4a", 0.8674, 0.8674, 0.8674]], "relaxed_in": "r²SCAN", "starting_structure": "a calculated one from the Materials Project"}, "ground_state": {"method": "r²SCAN", "program": "our DFT code", "energy_above_hull_meV_per_atom": 0, "band_gap_eV": 1.1, "band_gap_with_spin_orbit_eV": 1.04, "magnetic_order": "none"}, "notes_on_the_results": {"notes": ["With 2% less and more volume (steps of 0.02 in ln V), and the shape and atoms relaxed, the pressure changes by +2.75 and −2.48 GPa, which is a bulk modulus of 131 GPa.", "The r²SCAN gap changes by +21 meV when squeezed and by −21 meV when stretched, so dE/d ln V is −1.06 eV and dE/dP is 8.1 meV per GPa.", "The least direct gap changes by +15 meV when squeezed and by −15 meV when stretched, so its dE/d ln V is −0.75 eV and its dE/dP is 5.8 meV per GPa.", "A slope of under 1 eV in the volume is within the method's error, so even its sign is unsure.", "The remaining notes are on the crystal's structure and ground state.", "Only estimates put some other structures of this formula higher, so one may still be lower. They rest partly on a stored DFT result in VASP's r²SCAN+D3, shifted by a fit to the scale of our DFT code's r²SCAN, and partly on a structure that a learned potential relaxed, and DFT didn't.", "Without spin–orbit coupling, a narrow gap in r²SCAN of a compound of Sb, Te, Hg or Tl can be too wide as well as too narrow."]}, "run_times": {"this_property": ["Our DFT code, r²SCAN relaxation in a fixed cell, 3 runs (12 atoms, 250 k-points): from 18 s to 43 s (both of those: 4 steps) on 16 vCPUs, summing to 83 s.", "Our DFT code, r²SCAN single point with band energies, 3 runs (12 atoms, 54 k-points, bands at 33 k-points): 14 s each on 4 vCPUs (AMD EPYC), summing to 42 s.", "Together these used 25 vCPU-minutes."]}}